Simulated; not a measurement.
{"formula": "RbSb2", "space_group": "C2/m", "property": "point defect", "of": {"defect": "Ge on Sb's site", "site": ["Sb", "4i", 0.0968, 0, 0.6093]}, "method": {"name": "r²SCAN+rVV10 supercell at one k-point, searched from several starting structures in PBEsol, corrected for its size, and set against HSE06's band edges", "program": "VASP 6.6.1, with our DFT code for the band edges and the permittivity, and pydefect 0.10.1 for the correction", "known_error": "Twenty-four acceptors' levels were 0.26 eV from measured ones on average, and mostly too deep; formation energies were 0.5 eV off for Schottky and Frenkel pairs, nearly all in halides, and a like calculation of neutral oxygen vacancies was 0.8 eV off."}, "notes": ["The remaining notes are on the crystal's structure and ground state.", "Without spin–orbit coupling, a narrow gap in r²SCAN+rVV10 of a compound of Sb, Te, Hg or Tl can be too wide as well as too narrow."], "caution": "Some of these results are doubtful; see the notes after them.", "structure": {"cell": {"a": 13.911, "b": 4.166, "c": 8.592, "beta": 105.25}, "sites": [["Rb", "4i", 0.1637, 0, 0.1993], ["Sb", "4i", 0.0968, 0, 0.6093], ["Sb", "4i", 0.4331, 0, 0.1847]], "relaxed_in": "r²SCAN+rVV10", "starting_structure": "a calculated one from the Materials Project"}, "values": {"host_band_gap_eV": 0.88, "stable_charges": [0, -1], "transition_levels": [{"charges": "0/-1", "above_valence_band_eV": 0.13, "below_conduction_band_eV": 0.75, "kind": "probably a shallow acceptor"}], "formation_energy_with_fermi_level_at_valence_band_top_eV": {"0": 0.58, "-1": 0.71}, "formation_energy_with_fermi_level_in_mid_gap_eV": 0.27, "growth_for_these_energies": {"favours_the_defect": "most", "chemical_potentials_from_elements_at_0_K_eV": {"Ge": 0.0, "Sb": -0.06}, "in_equilibrium_with": ["elemental Ge", "solid RbSb from the Materials Project"]}, "unpaired_electrons": {"0": 1, "-1": 0}}, "ground_state": {"method": "r²SCAN+rVV10", "program": "our DFT code", "energy_above_hull_meV_per_atom": 0, "magnetic_order": "none"}, "notes_on_the_results": {"notes": ["Charges from +1 to −1 were calculated, in a supercell of 48 atoms whose images lie 12.0 Å apart. There, at one mean-value k-point, away from Γ, VASP relaxed nine defect structures with PBEsol, and then, with r²SCAN+rVV10, the best at each charge that the defect held. A relaxation stops, often at its first step in the second functional, once it is predicted to gain under 4 meV more in the first or 8 meV in the second, and that gain is counted. One that runs out of steps may have up to 50 meV left. The size correction (after Kumagai and Oba) uses a static permittivity of 7.3 to 12.7 by axis. Of two sites it is on the one that is lowest at a charge of −1, by 0.50 eV in PBEsol. Its other charges were started only there, and on another site its levels may differ.", "Aligned by the mean electrostatic potential, HSE06's valence-band top lies 0.16 eV below r²SCAN+rVV10's, and its conduction-band bottom 0.13 eV above r²SCAN+rVV10's, whose gap is 0.59 eV with the supercell's settings. These values leave out spin–orbit coupling, which narrows the ground state's gap by 0.05 eV. Unless it is said below, a deep level stays put while those edges move, so its depth changes by that edge's shift.", "At a charge of 0 the hole has a wide orbital made of the band's own states, so that hole's energy is counted from the valence-band top, and moves with it from r²SCAN to HSE06.", "At a charge of −1, it has 3 Sb at 2.71 to 2.74 Å, where Sb had 3 Sb at 2.84 Å. At a charge of 0, with one unpaired electron, it has 3 Sb at 2.72 to 2.75 Å, where Sb had 3 Sb at 2.84 Å.", "With the Fermi level at the valence-band top, the formation energy is 0.74 eV at a charge of +1. By these runs that charge is never stable, and in a larger cell the defect may not keep it.", "With the Fermi level less than 0.17 eV below the conduction-band bottom its energy is below zero, so it would form until it had pushed the Fermi level back.", "The level (0/−1) is probably shallow, since nearly all of its depth is the correction for the cell's size. Only the nearest neighbours are listed, so longer bonds may be left out."]}, "run_times": {"this_property": ["Our DFT code, r²SCAN single point, 2 runs (6 atoms): 6 s (36 k-points) and 29 s (200 k-points) on 4 vCPUs.", "Our DFT code, r²SCAN single point with band energies (6 atoms, 120 k-points, bands at 168 k-points): 10 s on 16 vCPUs (AMD EPYC).", "Our DFT code, r²SCAN single point with band energies (6 atoms, 120 k-points, bands at 35 k-points): 13 s on 4 vCPUs (AMD EPYC).", "Our DFT code, HSE06 single point with band energies (6 atoms, 80 k-points, bands at 4 k-points): 2.6 min on 16 vCPUs (AMD EPYC).", "Our DFT code, r²SCAN single point with band energies (6 atoms, 96 k-points, bands at 4 k-points): 10 s on 4 vCPUs (AMD EPYC).", "Our DFT code, r²SCAN DFPT Γ-point phonons, permittivity and Born charges with their ground state (6 atoms, 120 k-points, 605-point k-mesh for the density and further k-points of its own for the field's response): 52 s on 16 vCPUs (AMD EPYC).", "pydefect, finite-size charge corrections, 9 runs: 2 to 3 s each on 4 vCPUs (AMD EPYC), summing to 20 s.", "Its runs, timed or not, include those on the perfect crystal, and any on an element, but not those behind its hull of competing phases."]}}